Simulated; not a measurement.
{"formula": "C10H12N2NiO6S2", "space_group": "P-1", "property": "magnetic ground state among collinear orders", "method": {"name": "r²SCAN+rVV10", "program": "dft", "known_error": "On insulators without a U in our tests, it told rightly whether a magnet has a net moment or is an antiferromagnet in 124 of 135, missed measured ordered moments by 0.4 μB on average, and gave an order to 9 of 22 that really have none. Its competing phases and elements may have used one too. Put on one zero, their energies agreed within 0.13 meV per atom in nine of ten, but about one magnetic run in fifty ended in another state."}, "notes": ["The moments are spins alone, and a site's is that within a sphere whose radius is about 0.4 of its atom's shortest bond.", "A label such as O1 counts that element's sites, in the structure's order.", "Without a U, the gap in r²SCAN+rVV10 of a compound with moments on an open d shell can be several times too narrow."], "caution": "Some of these results are doubtful; see the notes after them.", "structure": {"cell": {"a": 6.172, "b": 7.17, "c": 7.732, "alpha": 98.83, "beta": 92.27, "gamma": 113.06}, "sites": [["N", "2i", 0.0356, 0.8662, 0.7544], ["H", "2i", 0.2929, 0.3343, 0.6398], ["H", "2i", 0.3128, 0.2063, 0.3224], ["H", "2i", 0.3182, 0.3798, 0.0724], ["H", "2i", 0.3879, 0.9211, 0.8134], ["H", "2i", 0.4389, 0.7995, 0.5007], ["H", "2i", 0.4397, 0.2778, 0.9324], ["Ni", "1a", 0, 0, 0], ["C", "2i", 0.0801, 0.7304, 0.4087], ["C", "2i", 0.1373, 0.2773, 0.544], ["C", "2i", 0.1504, 0.2069, 0.3693], ["C", "2i", 0.2426, 0.8653, 0.709], ["C", "2i", 0.271, 0.7981, 0.5368], ["O", "2i", 0.1905, 0.862, 0.1181], ["O", "2i", 0.3217, 0.248, 0.0168], ["O", "2i", 0.3265, 0.6049, 0.1939], ["S", "2i", 0.1104, 0.6554, 0.1785]], "relaxed_in": "r²SCAN+rVV10", "starting_structure": "a measured one from the Crystallography Open Database"}, "values": {"magnetic_order": "ferromagnetic", "kind_of_order_is_decided_in_this_method": false, "net_moment_μB_per_formula_unit": 2.0, "magnetisation_T": 0.075, "site_moments_μB": {"N": 0.04, "Ni": 1.67, "O1": 0.03}, "list_of_orders": [{"order": "spins opposed in none of the Ni–Ni pairs at 6.17 Å, all at 7.17 Å and all at 7.73 Å", "energy_meV_per_magnetic_atom": -0.3}, {"order": "spins opposed in all of the Ni–Ni pairs at 6.17 Å, all at 7.17 Å and all at 7.73 Å", "energy_meV_per_magnetic_atom": -0.1}, {"order": "spins opposed in none of the Ni–Ni pairs at 6.17 Å, all at 7.17 Å and none at 7.73 Å", "energy_meV_per_magnetic_atom": -0.1}, {"order": "spins opposed in none of the Ni–Ni pairs at 6.17 Å, none at 7.17 Å and all at 7.73 Å", "energy_meV_per_magnetic_atom": -0.1}, {"order": "parallel spins", "energy_meV_per_magnetic_atom": 0}]}, "ground_state": {"method": "r²SCAN+rVV10", "program": "dft", "energy_above_hull_meV_per_atom": 250}, "notes_on_the_results": {"notes": ["By their coarse meshes of k-points, the list's energies can be several meV off.", "The lowest orders that were compared lie within 1 meV per magnetic atom of each other, so in this method the crystal would order only below about 10 K, if at all, unless other pairs of spins couple more strongly.", "Its volume ends 7% smaller than in the measured structure from which it began. The calculation leaves out thermal and zero-point expansion.", "The magnetic order is undecided, since the lowest states are too close to rank with confidence. One of them has opposed spins and no net moment, and the values are for another.", "No state is clearly lower than this one, of those found from 13 collinear starts. The list's distances and energies, per Ni, are from rougher runs with fewer k-points, on the structure relaxed from parallel spins. With the full k-points, and relaxed only where that promised a gain, the best other state lies 0.2 meV per Ni lower. That is so slight that parallel spins are shown by convention. The gap depends on the order: in r²SCAN+rVV10 and on the same k-points, another state, with opposed spins and no net moment, has a gap that is 0.07 eV wider. The list leaves out further states, from −0.1 up.", "Removing the spin costs 1.9 eV with no atom moved, so that wasn't relaxed."]}}